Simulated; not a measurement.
{"step": "Al(CH3)ClI* → AlClI* + CH3*", "face": "θ-CuAl₂(001)", "about": "Part of a network of reactions for the thermal atomic layer deposition of CuAl2 on itself. The slab was cut from the crystal at rev-vdW-DF2's lattice (a = 6.044, c = 4.870 Å), and is 7.1 Å thick, with its lowest 55% of atoms held and Al outermost. In rev-vdW-DF2 it had the lowest surface energy of 29 endings of 9 low-index faces that aren't polar, each in its smallest cell, at chemical potentials midway between those of the film's equilibria with its two neighbouring solids. In rev-vdW-DF2's tests of this slab with Cl, CO and an adatom, a finer k-mesh than the energies' moved an energy of adsorption by up to 0.07 eV (5.8%), a wider cell (where the site was the same) by 0.02 eV (1.8%), and more held layers by 0.10 eV (8.0%), where the percentages are of those energies' mean size. The film is taken to be this form of the crystal, though it may grow in another, or be amorphous.", "method": "Plane-wave PAW DFT in our DFT code. rev-vdW-DF2 made the structures and vibrations, from starts that learned potentials proposed, and r²SCAN+rVV10, optB88-vdW and RPBE are single points on those structures. optB88-vdW is close kin to rev-vdW-DF2, so their agreement shows little, and RPBE has no dispersion, so it binds large fragments too weakly. A star marks what is adsorbed. Each fragment is alone in its cell on a clean face, where a film that grows is crowded and rough. Energies are electronic, with no zero-point energy unless they say so. The slab is Al64Cu24, with its lowest 48 atoms held, in a cell of 1.46 nm² by 25 Å, with a dipole correction. Its k-mesh is 3×3 for structures and 3×3 for energies, which are extrapolated from a Gaussian smearing of 0.2 eV. Each energy had a search for lower electronic states. rev-vdW-DF2's also tested for a magnet, and the other methods have spin only where it found one. Wavenumbers are with the slab held still, so by the reduced mass the stretch of a bond to one of its atoms is too low, by up to about half where that atom is much the lighter. Reactants and products are each at their lowest found, and apart, from runs that aren't among those timed here. Free molecules and solids were relaxed in rev-vdW-DF2 too, in cells and meshes of their own, and each method has one cutoff for them and the slab. Atoms count as bonded within 1.22 times the sum of their covalent radii plus 0.1 Å, and hollows of different stacking aren't told apart.", "search": "The learned potential PET-MAD began 18 scans and 40 guesses with the bonds half made, and refined the lowest, which it also tried at 24 other places. Another learned potential climbed from 32 copies of the lowest tops. DFT tried 3 of the lowest paths, and a lower one may exist. Moves between sites and conformers are taken to be faster than the step. One calculator jumped between all these structures, which is the likely cause of any warning on its trajectory's energy.", "known_errors": ["Against 15 barriers of small molecules on Ru, Rh, Ir and NiAl, derived from measurements (three are those of functionals that match molecular beams, one of them RPBE), the mean absolute error was 0.41 eV (46% of the mean size) in rev-vdW-DF2, 0.50 (55%) in r²SCAN+rVV10, 0.35 (39%) in optB88-vdW and 0.16 (18%) in RPBE. On average rev-vdW-DF2 put the 7 from the gas 0.56 eV (77%) too low, the 5 splittings on the surface 0.29 eV (31%) too low and the 3 recombinations 0.28 eV (22%) too high. In rev-vdW-DF2, 29 differences between them of over 0.2 eV (0.87 on average) were 58% off, and 86% had the right sign. So rev-vdW-DF2 missed our pass mark (0.2 eV and 25%, with differences under 50% off and 85% right in sign). RPBE met it. Trends between faces are barely tested. No measured case had a halogen, a precursor or a large ligand, or was on Mo or a silicide.", "In all 26 whole reactions that were checked against tabulated enthalpies (of metal halides, carbonyls and RuO₄), all four methods put the way from the gaseous precursor to the film too far uphill, by a mean 1.6 to 1.9 eV a molecule (47% to 57% of the mean size). Their spread doesn't show this error, and how it's shared among the steps is unknown.", "A random 162 steps were searched again on PET-MAD alone, about three times as hard and from another seed. In rev-vdW-DF2 its top was over 0.1 eV lower (about 14% of a typical barrier) in 24, and that much higher in 11. Only 10 of the lower ones were converged saddles that lead to the products, and those were at most 0.5 eV lower.", "As a test of the program alone, VASP made r²SCAN+rVV10 single points on the same structures for 1099 steps of smaller fragments without spin. Its barriers differed from our DFT code's by a mean 0.004 eV (0.6% of their mean size), and by at most 0.03."], "outcome": "The top is a saddle that was converged on DFT's forces, with a negative curvature along its mode. DFT relaxations from its two sides gave the structures before and after it. Those could stop at 0.05 eV/Å, so either may be a shelf and no true minimum.", "top_above_the_reactants_eV": {"rev-vdW-DF2": 0.72, "r²SCAN+rVV10": 0.59, "optB88-vdW": 0.81, "RPBE": 0.9, "range": "0.31 eV, 41% of their mean size (0.22 eV without RPBE)"}, "top_above_the_free_molecule_eV": {"rev-vdW-DF2": -1.09, "r²SCAN+rVV10": -1.21, "optB88-vdW": -1.09, "RPBE": -0.15, "range": "1.06 eV, 120% of their mean size (0.12 eV without RPBE)", "signs": "agree"}, "reaction_energy_eV": {"rev-vdW-DF2": 0.23, "r²SCAN+rVV10": 0.22, "optB88-vdW": 0.19, "RPBE": 0.16, "range": "0.07 eV, 35% of their mean size (0.04 eV without RPBE)", "signs": "agree"}, "rates": {"about": "By transition-state theory, at kT/h over the highest in free energy of the top and the two sides, with no tunnelling, diffusion or count of equivalent paths. Where two fragments meet, a constant is per site, and is to be multiplied by both coverages. The adsorbate's atoms vibrate harmonically on a rigid slab, with imaginary modes and those under 50 cm⁻¹ raised to that, which understates the entropy of what is loosely bound.", "°C": [200, 300, 400], "forward": {"rev-vdW-DF2_zero_point_change_to_the_top_eV": -0.01, "rev-vdW-DF2_prefactor_over_the_top_at_300_°C_per_s": "1.2e+12", "log10_rate_constant_per_s": {"rev-vdW-DF2": [4.5, 5.9, 6.8], "r²SCAN+rVV10": [5.9, 7.0, 7.8], "optB88-vdW": [3.6, 5.1, 6.1], "RPBE": [2.7, 4.3, 5.5], "range": [3.2, 2.7, 2.3], "range_without_RPBE": [2.3, 1.9, 1.7]}}, "backward": {"rev-vdW-DF2_zero_point_change_to_the_top_eV": 0.0, "rev-vdW-DF2_prefactor_over_the_top_at_300_°C_per_s": "3.7e+11", "log10_rate_constant_per_s": {"rev-vdW-DF2": [6.4, 7.3, 7.9], "r²SCAN+rVV10": [7.7, 8.3, 8.8], "optB88-vdW": [4.9, 6.1, 6.9], "RPBE": [3.7, 5.1, 6.1], "range": [4.0, 3.2, 2.7], "range_without_RPBE": [2.8, 2.2, 1.9]}}, "from_the_gas": {"about": "Of an ideal gas that is trapped at every collision, and then either leaves or takes this step, on 15 sites a nm².", "collisions_per_site_and_s_at_10_Pa": [5600.0, 5100.0, 4700.0], "log10_chance_per_collision": {"rev-vdW-DF2": [0.0, 0.0, 0.0], "r²SCAN+rVV10": [0.0, 0.0, 0.0], "optB88-vdW": [0.0, 0.0, 0.0], "RPBE": [-4.5, -4.6, -4.6], "range": [4.5, 4.6, 4.6], "range_without_RPBE": [0.0, 0.0, 0.0]}}}, "in_rev-vdW-DF2": {"apart": {"Al(CH3)ClI*": "Al to 1 Al; Cl to 1 Al; I to 1 Al", "AlClI*": "Al to 2 Al; I to 1 Al", "CH3*": "C to 1 Al"}, "along_the_path": {"before": {"eV_against_the_top_on_the_structures_mesh": -0.39, "parting_Al1–C2_Å": 1.98, "bonded": "Al to 4 Al and 1 Cu; Cl to 1 Al; I to 1 Al"}, "top": {"eV_against_the_top_on_the_structures_mesh": 0.0, "parting_Al1–C2_Å": 2.66, "bonded": "Al to 4 Al and 1 Cu; C to 1 Al; Cl to 1 Al"}, "after": {"eV_against_the_top_on_the_structures_mesh": -0.13, "parting_Al1–C2_Å": 3.56, "bonded": "Al to 3 Al and 1 Cu; C to 1 Al; Cl to 1 Al; I to 1 Al"}}, "at_the_top": {"bonds_to_the_slab_Å": {"Al1–Cu(s)": [2.44], "Al1–Al(s)": [2.78, 2.79, 2.86, 2.94], "C2–Al(s)": [2.07], "Cl6–Al(s)": [2.5]}, "own_bonds_Å": {"C2–H3": 1.11, "C2–H4": 1.1, "C2–H5": 1.1, "Al1–Cl6": 2.28, "Al1–I7": 2.57}, "bader_charge_e": -0.75, "bader_charges_e": {"Al1": 1.54, "C2": -0.78, "H3": 0.01, "H4": 0.01, "H5": 0.01, "Cl6": -0.87, "I7": -0.68}, "work_function_eV": {"clean": 4.06, "with_it": 4.34}, "d_band_centre_of_the_bonded_atoms_when_clean_eV": -3.8, "largest_move_of_a_slab_atom_Å": 0.48, "wavenumbers_cm-1": "111i 19 41 62 82 115 135 141 163 213 331 359 404 568 648 1173 1374 1391 2891 2982 3031", "structure_Å": "Al1 0.00 0.00 1.62; C2 1.51 -2.05 2.40; H3 1.76 -3.13 2.50; H4 0.75 -1.88 3.18; H5 2.41 -1.48 2.65; Cl6 -1.75 -1.09 2.59; I7 1.26 1.46 3.32; Cu(s) -0.07 -0.20 -0.81; Al(s) -2.25 -1.17 0.14; Al(s) -1.17 2.02 0.09; Al(s) 1.09 -2.24 0.38; Al(s) 2.21 0.79 -0.02"}}, "notes": ["No barrier was sought between the gas and its adsorbed state."], "run_times": ["a search for a fragment's poses with the learned potential PET-MAD (95 atoms): 485 s on 16 vCPUs (AMD EPYC).", "a search for a step's saddles with the learned potential PET-MAD (95 atoms): 623 s on 16 vCPUs (AMD EPYC).", "rev-vdW-DF2 search for a saddle and its ends in our DFT code, with the learned potential PET-MAD choosing the steps (95 atoms): 1,740 s on 16 vCPUs (AMD EPYC).", "rev-vdW-DF2 relaxation of a slab in our DFT code (88 atoms): 45 s on 16 vCPUs (AMD EPYC).", "rev-vdW-DF2 single point on a slab in our DFT code, with a search for lower electronic states, 3 runs (88 to 95 atoms): 29 to 393 s each on 16 vCPUs (AMD EPYC).", "r²SCAN+rVV10 single point on a slab in our DFT code, with a search for lower electronic states, 2 runs (88 to 95 atoms): 112 to 218 s each on 16 vCPUs (AMD EPYC).", "optB88-vdW single point on a slab in our DFT code, with a search for lower electronic states, 2 runs (88 to 95 atoms): 32 to 79 s each on 16 vCPUs (AMD EPYC).", "RPBE single point on a slab in our DFT code, with a search for lower electronic states, 2 runs (88 to 95 atoms): 34 to 59 s each on 16 vCPUs (AMD EPYC).", "searches for saddles and their ends with a learned potential, and not DFT (95 atoms): 27 s on one shared H100.", "rev-vdW-DF2 force constants of an adsorbate by finite differences in our DFT code, 2 runs (95 atoms): 641 to 1,006 s each on 16 vCPUs (AMD EPYC)."]}